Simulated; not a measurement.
{"formula": "C15H12AgN3O3S", "space_group": "P-1", "property": "orbital make-up of the electronic states", "method": {"name": "r²SCAN+rVV10, with Löwdin's projections of the states", "program": "our DFT code", "known_error": "In our tests on 61 crystals, our DFT code and VASP agreed within 0.05 eV on a centre and 1 point on a share nine times in ten, but another choice of orbitals often changes a share by 10 to 60% of itself, and typically moves a centre by 0.1 eV, or by 0.3 for an early metal's d and 0.7 for a metal's p."}, "notes": ["Our DFT code projects the states on free atoms' orbitals, made orthogonal by Löwdin's method, and our own script averages over energy, so counts and shares are approximate.", "A shell's centre is the mean energy of the middle 80% of its filled states, over all its element's atoms, and its marks are the means around their 10% and 90% points. Its count includes its share of the bonds, so a formally empty shell has one too.", "Energies are from the valence-band top, and states are counted down to −12 eV. A shell may have gaps between its marks, so its centre is a mean and needn't be a level. Weight in a distant band can pull a mark far out, and the centre too.", "The shares of the highest filled and the lowest empty state are means over any states that are degenerate with them. Those within 0.3 eV can differ, since a flatter band nearby can outweigh that state.", "The rest of the states lies in shells that aren't named, such as most elements' outer s, or in no orbital, as between the atoms. Most metals' empty p shells aren't projected on, so their neighbours' counts and shares take in part of that weight.", "The remaining notes are on the crystal's structure and ground state.", "r²SCAN+rVV10 puts Cu's and Ag's filled d levels too high, so such a compound's gap is typically 0.6 to 1.1 eV too narrow, and can close."], "caution": "Some of these results are doubtful; see the notes after them.", "structure": {"cell": {"a": 9.659, "b": 9.411, "c": 10.021, "alpha": 115.45, "beta": 112.41, "gamma": 98.56}, "sites": [["Ag", "2i", 0.1389, 0.1718, 0.2677], ["C", "2i", 0.0324, 0.5916, 0.7895], ["C", "2i", 0.1166, 0.4852, 0.7704], ["C", "2i", 0.1291, 0.7108, 0.6696], ["C", "2i", 0.2125, 0.4924, 0.6962], ["C", "2i", 0.22, 0.6111, 0.6478], ["C", "2i", 0.2299, 0.7614, 0.2791], ["C", "2i", 0.2616, 0.8844, 0.4367], ["C", "2i", 0.3247, 0.662, 0.2655], ["C", "2i", 0.3374, 0.0188, 0.1347], ["C", "2i", 0.3952, 0.9175, 0.5852], ["C", "2i", 0.4293, 0.0409, 0.7492], ["C", "2i", 0.4381, 0.9294, 0.1106], ["C", "2i", 0.4544, 0.4284, 0.6178], ["C", "2i", 0.4552, 0.6883, 0.4073], ["C", "2i", 0.4984, 0.8242, 0.5714], ["O", "2i", 0.0537, 0.1433, 0.9606], ["O", "2i", 0.0778, 0.0543, 0.7342], ["O", "2i", 0.2698, 0.2756, 0.9757], ["N", "2i", 0.036, 0.7026, 0.7388], ["N", "2i", 0.1352, 0.1587, 0.8903], ["N", "2i", 0.3657, 0.1369, 0.2863], ["H", "2i", 0.0423, 0.4098, 0.1529], ["H", "2i", 0.1087, 0.3965, 0.8114], ["H", "2i", 0.1293, 0.8013, 0.63], ["H", "2i", 0.1306, 0.7399, 0.1649], ["H", "2i", 0.1853, 0.9575, 0.4494], ["H", "2i", 0.2272, 0.9911, 0.0262], ["H", "2i", 0.2916, 0.6244, 0.5901], ["H", "2i", 0.2952, 0.5596, 0.1412], ["H", "2i", 0.3496, 0.1092, 0.7625], ["H", "2i", 0.3915, 0.432, 0.5035], ["H", "2i", 0.4087, 0.8368, -0.0173], ["H", "2i", 0.4629, 0.4443, 0.2727], ["S", "2i", 0.3073, 0.3478, 0.6651]], "relaxed_in": "r²SCAN+rVV10", "starting_structure": "a measured one from the Crystallography Open Database"}, "values": {"filled_shells": {"Ag 4d": {"electrons_per_atom": 9.8, "centre_eV": -1.86, "lower_mark_eV": -3.5, "upper_mark_eV": -0.4}, "C 2p": {"electrons_per_atom": 2.8, "centre_eV": -5.47, "lower_mark_eV": -10.0, "upper_mark_eV": -1.8}, "O 2p": {"electrons_per_atom": 4.5, "centre_eV": -3.53, "lower_mark_eV": -8.6, "upper_mark_eV": -0.7}, "N 2p": {"electrons_per_atom": 3.0, "centre_eV": -5.75, "lower_mark_eV": -9.8, "upper_mark_eV": -1.6}, "H 1s": {"electrons_per_atom": 0.7, "centre_eV": -6.38, "lower_mark_eV": -10.4, "upper_mark_eV": -3.6}, "S 3p": {"electrons_per_atom": 3.8, "centre_eV": -3.13, "lower_mark_eV": -6.9, "upper_mark_eV": -0.5}}, "shares_within_0.3_eV_of_the_valence_band_top_percent": {"Ag 4d": 41, "N 2p": 14, "O 2p": 13, "S 3p": 12, "C 2p": 9, "H 1s": 2, "the rest": 9}, "shares_within_0.3_eV_of_the_conduction_band_bottom_percent": {"C 2p": 78, "N 2p": 15, "S 3p": 1, "the rest": 5}, "shares_of_the_highest_filled_state_percent": {"Ag 4d": 37, "O 2p": 21, "N 2p": 13, "S 3p": 12, "C 2p": 8, "H 1s": 2, "the rest": 7}, "shares_of_the_lowest_empty_state_percent": {"C 2p": 77, "N 2p": 14, "S 3p": 1, "O 2p": 1, "H 1s": 1, "the rest": 6}}, "ground_state": {"method": "r²SCAN+rVV10", "program": "our DFT code", "energy_above_hull_meV_per_atom": 347, "magnetic_order": "none"}, "notes_on_the_results": {"notes": ["What a shell has below the lowest energy that is counted, as in the 2s bands of N, O and F, is left out, so its count can be short. That limit may run through a band here, so the marks and centres of H 1s may depend on it.", "The remaining notes are on the crystal's structure and ground state.", "Its volume ends 6% smaller than in the measured structure from which it began. The calculation leaves out thermal and zero-point expansion."]}, "run_times": {"this_property": ["Our DFT code, r²SCAN+rVV10 single point with density of states (70 atoms, 36 k-points, 7×7×7 k-mesh for the density of states): 4.5 min on 16 vCPUs (Intel Xeon)."]}}